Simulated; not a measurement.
{"formula": "LaYIr2Ga4", "space_group": "Amm2", "property": "optical response and colour of a metal", "method": {"name": "r²SCAN", "program": "dft", "known_error": "In our tests on 21 metals, its reflectance near 633 nm missed the measured one by 4 percentage points in the median, but by 19 to 28 in copper, TiN and AuAl₂, and in an earlier test by 38 in VN."}, "notes": ["The spectrum is that of independent particles, without local fields or spin–orbit coupling. The free electrons' damping isn't calculated, but taken as 0.1 eV. The transitions between bands are smeared by 0.1 eV, and their lifetimes, which would smooth peaks and dips, are left out.", "A reflectance is a flat surface's at normal incidence, and the colour is that of its mirror reflection in daylight. They and ε are means over polarisations. The film is free-standing and has that mean ε, and the sunlight is AM1.5G. The sphere is far smaller than the wavelength, and a value for a range is a mean over photon energy. The dip is the lowest clear local minimum from 390 to 750 nm, and its place is only rough.", "r²SCAN misplaces the f levels of La, so the transitions from or to them are unreliable.", "The lowest plasmon is taken as the first energy at which ε₁ rises through zero with an ε₂ under 2, or under 5 if that zero is sharp. The strongest peak of energy loss can lie far higher. Over 8 eV ε₁ often grazes zero, so the plasmon can be many eV wide, and another zero could have counted. Its energy hasn't been tested against measurement."], "values": {"unscreened_plasma_energy_of_free_electrons_eV": 3.67, "least_unscreened_plasma_energy_over_polarisations_eV": 3.2, "polarisation_of_plasmon_and_onset": "along b", "lowest_plasmon_eV": 14.36, "interband_onset_eV": null, "reflectance_percent": {"450 nm": 46, "550 nm": 55, "633 nm": 53, "650 nm": 53}, "permittivity_at_633_nm": {"ε1": 1.8, "ε2": 20}, "dip_in_reflectance": {"wavelength_nm": 460, "reflectance_percent": 45}, "interband_ε2": {"0.5 eV": 59, "0.75 eV": 27, "1 eV": 30, "1.25 eV": 25, "1.5 eV": 23, "2 eV": 20, "3 eV": 16, "5 eV": 8.8}, "colour_CIELAB": {"L*": 78, "a*": -1, "b*": 7, "C*": 7}, "sunlight_absorbed_by_an_opaque_piece_percent": 44, "daylight_through_a_10_nm_film_percent": 26, "width_of_hyperbolic_range_eV": 0.0, "absorption_of_a_small_sphere_in_water_um2_per_um3": {"400 to 700 nm": 16, "700 to 1350 nm": 5.6}, "mean_interband_ε2_from_800_to_2500_nm": 29}, "structure": {"cell": {"a": 7.071, "b": 4.247, "c": 10.308}, "sites": [["La", "2a", 0, 0, 0], ["Y", "2b", 0.5, 0, 0.1449], ["Ir", "2a", 0, 0, 0.2777], ["Ir", "2b", 0.5, 0, 0.8612], ["Ga", "4c", 0.2012, 0, 0.7204], ["Ga", "4c", 0.3114, 0, 0.4221]], "relaxed_in": "r²SCAN", "starting_structure": "a calculated one from the Open Quantum Materials Database"}, "ground_state": {"method": "r²SCAN", "program": "dft", "energy_above_hull_meV_per_atom": 63, "magnetic_order": "none"}, "notes_on_the_results": {"notes": ["The free electrons' plasma energy is 3.67 eV (3.5 along a, 4.3 along b and 3.2 along c). The plasmon is given for light polarised along b, where the crystal conducts best. That polarisation's ε₁ first rises through zero at 3.34 eV, but with an ε₂ of 8.1 that is too damped to count as a plasmon. The lowest zero that is sharp, or has little loss, is the plasmon at 14.36 eV.", "For light polarised along b, the ε₂ of the transitions between bands is already over 1 at 0.3 eV, the lowest energy that is looked at, so no onset is given. A clear window, in which it stays under 1 just above the plasmon, is looked for only where the plasmon lies under 5 eV.", "At 633 nm, by axis, ε is 1.8 + 19i along a, −4.9 + 21i along b and 8.5 + 20i along c. Depending on the polarisation, it reflects 52% along a, 59% along b and 49% along c, a contrast of 10 points.", "The absorption of a small sphere of it in water has no strong, clear peak between 0.5 and 5 eV, but rises to 54 μm² per μm³ by 5 eV. The sphere's plasmon needs ε₁ near −3.5 and a small ε₂.", "From 0.86 eV to 5.35 eV, ε₁ is negative for one polarisation and positive for another. But to count as hyperbolic it has to be larger in size than ε₂ in both, and no such range is 0.05 eV wide. Within that stretch it comes nearest at 1.63 eV, where ε is −0.12 + 19i along a, −8.4 + 22i along b and 7.2 + 18i along c."]}, "run_times": {"this_property": ["r²SCAN single point with independent-particle optics (8 atoms, 360 k-points, 129 bands, k·p interpolation between the k-points): 2.4 min on 4 vCPUs (AMD EPYC)."]}}